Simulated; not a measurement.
{"material": "amorphous SiO₂/largely crystalline HfO₂ with an oxide layer of 75% Sn and 25% Mg", "family": "dipole layers between amorphous silica and largely crystalline hafnia", "design": {"dopant": "Sn", "codopant": "Mg", "share": 25}, "added_cations_1e14_per_cm2": {"Mg": 1.81, "Sn": 5.44}, "method": "Learned potentials made this structure. NEP89 quenched the two films, and PET-MAD relaxed them, and then, with every mass set to 25 u, melted the middle of the stack at 5000 K, held it at 3200 K for 4.5 ps, cooled it to 1400 K in 9 ps and then to 100 K, and relaxed it. r²SCAN at 500 eV (PAW, Γ point, dipole correction) then relaxed it for up to 12 steps, towards 0.12 eV/Å. Atoms tagged 0 stayed where the potentials put them, and those tagged 2 moved as one body. The undoped stacks' and crystalline oxides' values were calculated beforehand in the DFT code, with the same PAW files. A threshold shift is the vacuum step of a blank, which is the same stack with a layer of HfO₂, less this stack's.", "check_against_measurements": "This method missed its check: for six elements, differences between mean shifts were 0.32 V off, where 0.25 was allowed and predicting no change gives 0.44. That supports a large change's direction, and not its size. The other quantities are unchecked. No measured shift was compared for Sn.", "limits": "There is no silicon channel, gate metal or fixed charge, and the layer was put at the interface by hand. The potentials have no explicit long-range electrostatics. PET-MAD's energies favour large dipoles more than r²SCAN's do, so it probably exaggerates differences between layers. The slab's free faces can set its gap. The melt's height is fixed by an assumed volume for each oxide, which the added thickness mostly repeats.", "note": "This is one small glass. Its step scatters from glass to glass by 0.6 to 1.2 V, depending on the layer, so only the mean of many is a prediction. A state's shares are as the DFT code divides it among the atoms, and another division would give other shares.", "zero_of_the_shifts": "The blank only adds HfO₂ to HfO₂, which should shift nothing, yet its vacuum step lies 0.26 ± 0.05 V from that of the stack with no layer, for an unknown cause. So the zero of these shifts is unsure by about that much, and those from the blank were mostly more negative than the measured ones. This layer's mean shift is negative from the blank and positive from the stack with no layer, so the calculation doesn't show which way it moves a threshold.", "threshold_shift_of_all_cells_V": {"mean": -0.098, "standard_error": 0.077, "cells": 116, "mean_from_the_stack_with_no_layer": 0.179}, "r2SCAN": {"vacuum_step_hafnia_less_silica_eV": -2.095, "slab_gap_eV": 2.362, "highest_filled_state_shares": {"O": 0.94, "Si": 0.04, "Hf": 0.0, "Mg": 0.02, "Sn": 0.0}, "lowest_empty_state_shares": {"O": 0.59, "Si": 0.03, "Hf": 0.03, "Mg": 0.01, "Sn": 0.35}, "threshold_shift_V": 1.068, "largest_force_left_eV_per_angstrom": 0.1, "dopants": {"Mg": {"effective_coordination_number": 4.26, "oxygen_bond_angstrom": 2.0, "share_of_its_oxygens_on_Si": 0.22, "share_of_its_oxygens_on_Hf": 0.56}, "Sn": {"effective_coordination_number": 5.05, "oxygen_bond_angstrom": 2.041, "share_of_its_oxygens_on_Si": 0.41, "share_of_its_oxygens_on_Hf": 0.5}}, "Si_O_Si_bridges": 41, "oxygens_on_one_Si": 15, "O_O_bonds": 0}, "structure_from_the_learned_potentials": {"cell_angstrom": [10.5, 10.5, 29.0], "elements": "O Si O Si O O O O O O Si O Si O O O O Si O Si O O O Si O O Si O O O O Si Si Si O O Si O Si O O O O O O O Si Si Si O Si O Si Si O Si O O O O Si O Si Si O O O O O O Si O O Hf O O O O O O O Hf O O Hf O O Hf Hf Hf Hf O O O O O Hf O O O O O Hf O Hf Hf Hf O Hf O Hf Hf O O O Hf O Hf Hf O O O O Hf O O O O O O Hf O O Hf O O Hf O O Hf Hf O O O Mg O O Sn Sn O Sn O O Sn O O O O O Sn Sn O O O Mg O", "tags": "1000110001011011010110111001100111110001110011100010011110000100000001001121121222111222111222112121122121211221121121122122122221122211211222111111111111111111111111", "positions_angstrom": [[0.907, 3.223, 10.343], [8.499, 0.38, 6.504], [6.005, 5.307, 8.097], [9.253, 5.872, 7.04], [6.898, 1.105, 9.689], [7.001, 3.643, 9.894], [2.183, 1.842, 8.285], [8.112, 10.235, 7.948], [0.698, 2.908, 6.365], [6.386, 9.111, 9.69], [9.8, 2.844, 7.212], [8.021, 7.208, 10.563], [0.99, 1.875, 9.434], [5.594, 0.103, 7.478], [2.752, 8.95, 17.551], [9.082, 7.618, 13.434], [1.512, 9.627, 7.954], [6.54, 7.845, 10.733], [10.091, 1.973, 8.548], [9.328, 6.574, 9.886], [9.716, 4.253, 17.841], [7.318, 10.379, 5.492], [6.541, 2.1, 12.011], [1.218, 8.287, 17.453], [6.58, 8.067, 12.393], [7.854, 5.862, 6.207], [1.434, 7.113, 6.19], [10.455, 9.334, 17.648], [2.609, 8.456, 9.934], [1.994, 0.681, 5.925], [9.397, 4.352, 7.578], [7.599, 4.944, 14.934], [6.27, 2.683, 13.489], [10.024, 3.756, 11.047], [0.098, 1.616, 17.617], [5.261, 6.912, 10.406], [5.011, 2.874, 6.29], [5.503, 6.865, 5.989], [4.252, 7.87, 5.997], [0.238, 7.217, 10.383], [1.214, 6.129, 14.236], [1.114, 0.614, 10.486], [9.069, 6.907, 8.303], [4.816, 9.271, 5.281], [9.428, 5.003, 10.208], [2.68, 6.166, 10.984], [7.394, 2.282, 10.669], [2.5, 8.381, 8.346], [2.096, 2.129, 6.681], [8.59, 2.023, 6.482], [1.745, 7.477, 10.914], [5.71, 4.23, 5.708], [5.738, 3.947, 8.973], [4.293, 5.698, 10.991], [4.494, 4.408, 9.952], [7.517, 7.862, 13.738], [10.278, 4.282, 12.527], [1.685, 7.072, 7.81], [0.053, 6.23, 6.072], [9.991, 10.393, 6.198], [1.025, 9.971, 6.424], [8.966, 2.489, 11.042], [6.66, 10.376, 8.66], [6.28, 5.552, 6.496], [3.852, 8.416, 7.464], [5.303, 1.534, 5.408], [3.381, 3.003, 6.256], [5.571, 2.79, 7.834], [1.128, 8.597, 5.595], [7.191, 9.078, 14.711], [5.718, 0.02, 5.855], [2.946, 6.941, 5.504], [8.69, 0.508, 16.278], [6.81, 1.288, 19.426], [6.457, 9.233, 21.899], [7.097, 4.122, 16.315], [5.146, 9.356, 16.738], [6.455, 3.986, 21.9], [1.749, 2.652, 19.422], [8.208, 3.66, 23.711], [8.207, 8.911, 23.712], [4.705, 5.1, 22.194], [3.369, 5.703, 17.729], [4.505, 5.05, 15.6], [0.022, 1.746, 19.625], [9.956, 9.234, 21.895], [1.214, 1.218, 23.659], [8.206, 10.349, 22.186], [9.878, 5.652, 19.161], [3.78, 2.747, 19.785], [6.807, 7.003, 19.595], [9.959, 1.259, 21.704], [4.708, 1.218, 23.658], [2.953, 3.987, 21.901], [3.757, 2.962, 17.805], [6.766, 1.392, 17.456], [4.707, 10.348, 22.186], [6.164, 5.973, 18.153], [1.204, 3.658, 23.719], [1.844, 3.977, 15.662], [1.472, 8.429, 12.261], [6.456, 6.51, 21.709], [2.956, 7.764, 23.29], [8.176, 5.288, 20.122], [2.956, 2.511, 23.286], [2.853, 6.339, 19.538], [9.956, 2.513, 23.287], [9.943, 2.503, 15.311], [5.154, 4.475, 17.385], [1.202, 8.911, 23.713], [1.206, 5.098, 22.193], [6.645, 0.166, 15.766], [6.537, 8.909, 19.003], [2.959, 1.264, 21.698], [4.421, 7.613, 19.714], [9.927, 9.046, 19.553], [4.702, 3.658, 23.714], [4.648, 9.27, 18.658], [3.413, 9.458, 15.565], [9.959, 3.983, 21.9], [8.199, 1.221, 23.656], [4.632, 0.592, 15.227], [1.212, 6.47, 23.662], [1.205, 10.35, 22.185], [8.464, 10.362, 20.069], [2.961, 6.514, 21.706], [2.955, 9.238, 21.904], [9.956, 6.51, 21.709], [8.208, 6.47, 23.664], [6.927, 1.677, 14.552], [8.664, 2.619, 17.041], [6.454, 1.26, 21.7], [4.707, 8.908, 23.712], [6.457, 7.762, 23.291], [5.776, 2.937, 19.395], [1.589, 2.159, 13.265], [9.956, 7.766, 23.288], [4.17, 4.793, 20.034], [1.16, 5.235, 20.076], [6.454, 2.513, 23.284], [8.208, 5.1, 22.191], [4.706, 6.467, 23.668], [4.713, 0.462, 19.797], [0.867, 10.465, 20.06], [4.977, 6.26, 14.11], [2.943, 10.338, 13.537], [1.126, 7.735, 19.17], [2.589, 5.903, 15.83], [0.092, 0.5, 15.724], [1.225, 8.93, 15.614], [3.265, 1.761, 14.307], [7.067, 4.094, 13.666], [4.664, 5.448, 12.487], [0.259, 4.124, 14.388], [10.481, 10.14, 13.764], [4.67, 2.909, 13.649], [3.612, 7.539, 14.976], [9.174, 5.13, 15.074], [1.053, 6.75, 16.922], [0.425, 7.984, 13.958], [1.341, 0.29, 12.416], [8.573, 2.306, 19.142], [6.946, 6.47, 14.556], [8.807, 7.44, 19.048], [1.85, 2.663, 17.246], [2.11, 1.013, 15.924]]}, "structure_after_r2SCAN": {"cell_angstrom": [10.5, 10.5, 29.0], "elements": "O Si O Si O O O O O O Si O Si O O O O Si O Si O O O Si O O Si O O O O Si Si Si O O Si O Si O O O O O O O Si Si Si O Si O Si Si O Si O O O O Si O Si Si O O O O O O Si O O Hf O O O O O O O Hf O O Hf O O Hf Hf Hf Hf O O O O O Hf O O O O O Hf O Hf Hf Hf O Hf O Hf Hf O O O Hf O Hf Hf O O O O Hf O O O O O O Hf O O Hf O O Hf O O Hf Hf O O O Mg O O Sn Sn O Sn O O Sn O O O O O Sn Sn O O O Mg O", "tags": "1000110001011011010110111001100111110001110011100010011110000100000001001121121222111222111222112121122121211221121121122122122221122211211222111111111111111111111111", "positions_angstrom": [[0.932, 3.204, 10.323], [8.499, 0.38, 6.504], [6.005, 5.307, 8.097], [9.253, 5.872, 7.04], [6.901, 1.087, 9.719], [7.008, 3.649, 9.882], [2.183, 1.842, 8.285], [8.112, 10.235, 7.948], [0.698, 2.908, 6.365], [6.377, 9.093, 9.662], [9.8, 2.844, 7.212], [7.964, 7.137, 10.538], [0.989, 1.856, 9.417], [5.594, 0.103, 7.478], [2.948, 8.958, 17.318], [9.122, 7.623, 13.26], [1.512, 9.627, 7.954], [6.5, 7.816, 10.685], [10.091, 1.973, 8.548], [9.304, 6.561, 9.874], [9.908, 4.353, 17.68], [7.318, 10.379, 5.492], [6.568, 2.177, 12.012], [1.378, 8.388, 17.181], [6.556, 8.068, 12.341], [7.854, 5.862, 6.207], [1.434, 7.113, 6.19], [10.692, 9.565, 17.231], [2.609, 8.463, 9.931], [1.994, 0.681, 5.925], [9.397, 4.352, 7.578], [7.652, 5.081, 14.872], [6.268, 2.823, 13.455], [10.048, 3.754, 10.99], [0.154, 1.786, 17.446], [5.206, 6.901, 10.374], [5.011, 2.874, 6.29], [5.503, 6.865, 5.989], [4.252, 7.87, 5.997], [0.192, 7.239, 10.377], [1.25, 6.141, 14.167], [1.079, 0.577, 10.447], [9.069, 6.907, 8.303], [4.816, 9.271, 5.281], [9.438, 4.988, 10.153], [2.616, 6.133, 10.882], [7.41, 2.294, 10.656], [2.5, 8.381, 8.346], [2.096, 2.129, 6.681], [8.59, 2.023, 6.482], [1.717, 7.466, 10.859], [5.71, 4.23, 5.708], [5.738, 3.947, 8.973], [4.227, 5.673, 10.918], [4.46, 4.382, 9.902], [7.578, 7.942, 13.629], [10.32, 4.347, 12.441], [1.685, 7.072, 7.81], [0.053, 6.23, 6.072], [9.991, 10.393, 6.198], [1.025, 9.971, 6.424], [8.985, 2.493, 11.026], [6.66, 10.376, 8.66], [6.28, 5.552, 6.496], [3.852, 8.416, 7.464], [5.303, 1.534, 5.408], [3.381, 3.003, 6.256], [5.571, 2.79, 7.834], [1.128, 8.597, 5.595], [7.4, 9.243, 14.516], [5.718, 0.02, 5.855], [2.946, 6.941, 5.504], [8.716, 0.652, 16.212], [6.86, 1.458, 19.175], [6.607, 9.555, 21.594], [7.186, 4.284, 16.264], [5.31, 9.364, 16.488], [6.604, 4.308, 21.596], [1.799, 2.974, 19.233], [8.357, 3.982, 23.406], [8.357, 9.234, 23.407], [4.855, 5.423, 21.889], [3.524, 5.963, 17.488], [4.619, 5.012, 15.509], [0.036, 2.143, 19.392], [10.105, 9.556, 21.591], [1.363, 1.54, 23.354], [8.355, 10.671, 21.881], [10.118, 5.958, 18.727], [3.821, 2.972, 19.587], [7.047, 7.305, 19.292], [10.109, 1.582, 21.4], [4.857, 1.54, 23.353], [3.103, 4.309, 21.596], [3.782, 3.136, 17.622], [6.721, 1.533, 17.237], [4.857, 10.67, 21.882], [6.314, 6.288, 17.897], [1.354, 3.98, 23.414], [1.928, 4.008, 15.501], [1.474, 8.419, 12.208], [6.606, 6.832, 21.404], [3.105, 8.086, 22.986], [8.387, 5.668, 19.805], [3.105, 2.833, 22.981], [2.979, 6.682, 19.242], [10.106, 2.836, 22.982], [9.986, 2.562, 15.122], [5.261, 4.668, 17.392], [1.351, 9.233, 23.408], [1.356, 5.421, 21.888], [6.718, 0.266, 15.595], [6.697, 9.272, 18.767], [3.108, 1.586, 21.394], [4.609, 7.872, 19.484], [10.092, 9.409, 19.195], [4.852, 3.98, 23.41], [4.797, 9.485, 18.407], [3.596, 9.354, 15.297], [10.109, 4.305, 21.595], [8.349, 1.543, 23.351], [4.735, 0.578, 14.977], [1.362, 6.793, 23.358], [1.354, 10.672, 21.881], [8.613, 10.686, 19.781], [3.11, 6.836, 21.402], [3.104, 9.561, 21.599], [10.105, 6.832, 21.404], [8.358, 6.792, 23.359], [7.026, 1.914, 14.543], [8.658, 2.773, 16.812], [6.604, 1.583, 21.395], [4.857, 9.23, 23.407], [6.607, 8.084, 22.986], [5.826, 3.172, 19.111], [1.629, 2.113, 13.137], [10.106, 8.088, 22.983], [4.298, 5.065, 19.688], [1.312, 5.567, 19.781], [6.604, 2.835, 22.979], [8.358, 5.422, 21.886], [4.856, 6.79, 23.363], [4.797, 0.682, 19.59], [0.974, 10.835, 19.755], [5.148, 6.134, 13.977], [3.013, 10.308, 13.379], [1.252, 8.111, 18.967], [2.728, 5.903, 15.633], [0.128, 0.625, 15.665], [1.522, 8.676, 15.422], [3.298, 1.742, 14.188], [6.966, 4.302, 13.619], [4.557, 5.39, 12.411], [0.332, 4.177, 14.275], [10.561, 10.117, 13.799], [4.663, 2.957, 13.585], [3.824, 7.464, 14.742], [9.234, 5.173, 14.967], [1.087, 6.758, 16.978], [0.436, 7.968, 13.87], [1.363, 0.245, 12.353], [8.547, 2.571, 18.869], [7.039, 6.615, 14.545], [9.001, 7.782, 18.66], [1.925, 2.772, 17.09], [2.157, 1.04, 15.794]]}, "run_times": ["melt and quench of 2 cells with the learned potential PET-MAD, 64 runs (166 atoms): 2,126 to 6,181 s each on 4 vCPUs (AMD EPYC, Intel Xeon).", "r²SCAN relaxation, 127 runs (166 atoms): 137 to 1,280 s each on 16 vCPUs (AMD EPYC, Intel Xeon).", "HSE06 single point, 4 runs (166 atoms): 487 to 764 s each on 16 vCPUs (AMD EPYC, Intel Xeon)."]}